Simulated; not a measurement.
{"property": "binding of a point defect to a dislocation", "host": "AlAs", "host_structure": "zinc-blende", "dislocation": "perfect 60° dislocation", "burgers_vector": "1/2⟨110⟩, 4.02 Å long", "line": "⟨110⟩", "glide_plane": "{111}", "core": "As core", "form": "glide set, with a 5/7 ring and a single period (rings as seen along the line)", "defect": "Cd in place of Al", "series": ["Substitutes for Al, and its vacancy, at the perfect 60° dislocation (As core) in AlAs, by defect", "Cd in place of Al at the dislocations of AlAs, by dislocation"], "definition": "The defect's energy in the perfect crystal less that at its best place found at the core, each over the same cell without it, so that a positive value means attraction. The defect is defined by the atoms added and removed, and may take any shape. The main value has the Fermi level at the middle of each method's own gap, and on each side the charge that HSE06 makes stable there, among those found. The cores' own bands keep their filling.", "cell": "A periodic cell of 576 atoms, 16.1 Å long along the line, has two straight dislocations of opposite sign. Each lies 20 Å from the nearest other, and the cell was strained to cancel its mean stress, except along the line. They were begun undissociated, and the cell is too small for widely split partials. The two cores are chemically unlike, and can carry opposite charges, which shifts each one's electrostatic potential. One dislocation takes the defect.", "method": "Plane-wave PAW DFT in our DFT code, at 0 K, with no vibrations or spin–orbit coupling. Every run has a cutoff of 330 eV (the middle of its fade, and below the program's default for many elements), with our DFT code's larger frozen core for As, and Gaussian smearing of 0.01 eV. r²SCAN relaxed the structures, at its own lattice. The values in HSE06 and a dielectric-dependent r²SCAN hybrid (12.1% exact exchange, which is 1/ε∞ in r²SCAN) are single points on those. Each supercell's energy follows our DFT code's search for lower electronic states, magnetic ones included. The reference is a perfect supercell of 576 atoms with the same length along the line. Forces are under 0.02 eV/Å, at the k-point (¼, ¼, ¼). Charged cells have Kumagai and Oba's correction, with r²SCAN's static permittivity (a mean of 10.3), and the two cells are aligned by the potential at the atoms farthest from the cores. A charge counts only where our own test finds its carriers bound to the defect, and not spread through the cell or along a core. A carrier that only a hybrid's own relaxation would trap is missed.", "search": "At the core the learned potential PET-MAD made 55 relaxations, from unlike sites and from random leaps. At each charge of the main search another learned potential relaxed 35 starts. DFT relaxed 28 structures: the lowest of those and some sites picked for their strain or bonding, and at other charges its own lowest and some with a bond opened. The perfect crystal was searched likewise, with 5 in DFT.", "known_errors": "This kind of calculation missed its small check against measurements. In Si, r²SCAN binds neutral O 44% and neutral B 90% more strongly than measured, and neutral Au 53% more weakly, though measurements average over sites. A weaker check of sites, mostly against images of nitride alloys, passed with 9 of 10: in eight cases in GaN, AlN and diamond (four from one experiment) r²SCAN puts the solute on the observed side of the core, as its size alone would, and in GaN it picks the dislocation that gathers more Al, but not the one that gathers more Mg. Binding energies in other hosts, and the charge levels, are unchecked. In 15 repeats, a cell with 1.8 times the atoms changed r²SCAN's binding by 0.025 eV (3%) on average, and by up to 0.08 eV (20%) for a charged dopant in GaAs. In 5, a longer line changed it by 0.016 eV (1%) on average. In 29 random cases, two searches from different seeds, one twice as wide and neither with exchanges of atoms, gave main values within 0.05 eV in 25. For a vacancy and an interstitial in SiC they differed by 0.6 and 0.7 eV (19 and 66%). In 6 cases the energy at some charge differed by over 0.1 eV, so the other charges and the levels are less sure. On 67 bindings in 14 semiconductors, r²SCAN in VASP differed by 0.024 eV (2%) on average, and at most by 0.18 eV (43%), for Cu in InP. That leaves out five in which VASP ended in another spin state, and those in which it gave no value. In 58 tests of r²SCAN, PBEsol and RPBE on small cells, these settings gave forces within 0.5% of those at 600 eV with the default cores.", "doubts": ["A charged defect's binding here includes the electrostatic potential of a charged line, which depends on the distance to the other core, and in a real crystal on its screening."], "charge": {"at_the_core": 1, "in_the_perfect_crystal": -1}, "binding_energy_eV": {"r²SCAN": 0.52, "HSE06": 0.73, "dielectric-dependent r²SCAN hybrid": 0.62}, "agreement": "All find attraction. They span 0.21 eV, or 34% of their mean size.", "by_charge": {"+3": {"r²SCAN at the core": "4 As at 2.62–2.67 Å, 0.0 μB, but not stable while the clean core is neutral, so the core itself may hold these carriers", "r²SCAN in the perfect crystal": "not calculated"}, "+2": {"r²SCAN at the core": "4 As at 2.58–2.94 Å, 1.0 μB, but not stable while the clean core is neutral, so the core itself may hold these carriers", "r²SCAN in the perfect crystal": "not calculated"}, "+1": {"r²SCAN at the core": "4 As at 2.63–2.72 Å, 0.0 μB", "r²SCAN in the perfect crystal": "leaves holes in a band"}, "0": {"r²SCAN at the core": "4 As at 2.63–2.72 Å, 1.0 μB", "r²SCAN in the perfect crystal": "4 As at 2.59–2.64 Å, 1.0 μB", "binding_eV": {"r²SCAN": 1.16}}, "−1": {"r²SCAN at the core": "4 As at 2.63–2.72 Å, 0.0 μB", "r²SCAN in the perfect crystal": "4 As at 2.60 Å, 0.0 μB", "binding_eV": {"r²SCAN": 0.6, "HSE06": 0.61}}}, "charge_levels": {"about": "Transitions between the charges that count, in eV above the perfect crystal's valence edge, so with no shallow, hydrogen-like ones. HSE06 has only the charges that r²SCAN makes stable, or nearly so, in or near its gap, at the core or in the crystal. The core's are given only within the window in which the clean core stays neutral, as judged by the clean array's bands and by opening or forming a bond to trap two carriers, with like trials of one. Here it's narrowed by a deeper trap, which separate runs found by relaxing a guest's charged form without the guest.", "r²SCAN": {"crystal's_gap": 1.81, "in_the_perfect_crystal": {"0/−1": 0.15}, "window": [0.59, 1.35], "at_the_core": {"+1/−1": 0.86}, "binding_eV_with_the_Fermi_level_at_the_window's_ends": [1.15, 0.6]}, "HSE06": {"crystal's_gap": 2.09, "in_the_perfect_crystal": {"0/−1": 0.19}, "window": [0.83, 1.65], "at_the_core": {"+1/−1": 1.1}, "binding_eV_with_the_Fermi_level_at_the_window's_ends": [1.16, 0.61]}}, "by_place": {"about": "r²SCAN's binding at each unlike place that it relaxed, with the charge −1 there and in the perfect crystal.", "columns": ["x from the core's middle (Å)", "y", "the clean site's volume (% over the crystal's)", "nearest atoms", "binding (eV)"], "rows": [[0.9, 3.8, 9.2, "4 As at 2.63–2.72 Å", 0.6], [-2.7, 4.1, 4.3, "4 As at 2.63–2.68 Å", 0.31], [-2.4, 1.0, -3.4, "4 As at 2.59–2.65 Å", 0.05], [-8.4, 10.7, 0.1, "4 As at 2.60–2.61 Å", -0.02, "between the dislocations"], [1.3, -2.4, -6.2, "4 As at 2.57–2.60 Å", -0.52]]}, "structures_in_r²SCAN": {"about": "Of the main states. Atoms are given in Å from the guest, with z along the line, and at the core y normal to {111}. The crystal's nearest neighbours are 2.46 Å apart. A Löwdin charge depends on its basis, and suits only a comparison of the two places.", "clean_core": {"period_ang": 4.02, "in_8.03_ang_of_line": {"rings_of_3_4_5_or_7_atoms": {"5": 2, "7": 6}, "atoms_without_their_four_usual_neighbours": {"As bonded to 2 Al and 1 As": 2, "As bonded to 3 Al and 1 As": 2}}, "shortest_and_longest_bonds_ang": {"Al–As": [2.38, 2.6], "As–As": [2.46, 2.46]}, "least_and_greatest_bond_angle_deg": [81, 135]}, "at_the_core": {"ang_from_the_core's_middle": 4.0, "side": "away from the extra half-plane (stretched)", "clean_site's_Voronoi_volume_percent_over_the_crystal's": 9.2, "clean_site's_neighbours": {"As": 4}, "electron's_potential_energy_at_the_clean_site_over_the_far_atoms'_eV": -0.4, "nearest_atoms": "4 As at 2.63–2.72 Å", "ang_off_its_site": 0.12, "host_atoms_that_moved_over_0.3_bonds": 1, "Lowdin_charge_e": 1.26, "moment_added_to_the_cell_muB": 0.0, "charge_correction_eV": 0.06, "atoms": ["Cd 0.00 0.00 0.00", "As 1.45 -0.76 -2.06", "As 0.06 2.68 -0.07", "As 1.47 -0.72 2.14", "As -2.61 -0.74 -0.19", "Al 0.14 0.05 4.02", "Al 0.12 -0.01 -4.04", "Al -3.66 0.18 1.81", "Al 2.02 -3.11 -1.76", "Al -1.11 3.49 1.90", "Al 3.74 0.17 -1.93", "Al -1.10 3.48 -2.09", "Al 2.38 3.51 -0.01", "Al -3.66 0.17 -2.20", "Al 1.97 -3.07 2.24", "Al 3.77 0.19 2.14"]}, "in_the_perfect_crystal": {"nearest_atoms": "4 As at 2.60 Å", "ang_off_its_site": 0.0, "host_atoms_that_moved_over_0.3_bonds": 0, "Lowdin_charge_e": 1.29, "moment_added_to_the_cell_muB": 0.0, "charge_correction_eV": 0.08, "atoms": ["Cd 0.00 0.00 0.00", "As 1.23 -0.87 2.12", "As 1.23 -0.87 -2.12", "As -2.45 -0.87 0.00", "As 0.00 2.60 0.00", "Al 0.02 -0.02 4.02", "Al 0.02 -0.02 -4.03", "Al -3.50 -0.02 2.00", "Al -1.15 3.31 2.00", "Al 2.31 3.31 0.00", "Al -2.35 -3.28 0.00", "Al -3.50 -0.02 -2.00", "Al -1.15 3.31 -2.00", "Al 3.49 -0.02 2.03", "Al 3.49 -0.02 -2.03", "Al 1.18 -3.28 2.03", "Al 1.18 -3.28 -2.03"]}}, "run_times": ["r²SCAN relaxation of the host alone in the dipole's cell, with a search for lower electronic states, in our DFT code (576 atoms): 31 s on one H100.", "a search of a defect's sites and shapes, with the learned potential PET-MAD, 2 runs (576 atoms): 239 to 244 s each on 16 vCPUs (AMD EPYC 9755).", "r²SCAN relaxation of the defect in the dipole's cell, with a search for lower electronic states, in our DFT code, 28 runs (576 atoms): 30 to 172 s each on one H100.", "relaxations with a learned potential, and not DFT, 8 runs (576 atoms): 3 to 12 s each on one shared H100.", "r²SCAN relaxation of the host after the guest has left, in the dipole's cell, with a search for lower electronic states, in our DFT code, 8 runs (576 atoms): 30 to 46 s each on one H100.", "HSE06 single point of the defect in the dipole's cell, with a search for lower electronic states, in our DFT code, 3 runs (576 atoms): 49 to 50 s each on one H100.", "HSE06 single point of the host alone in the dipole's cell, with a search for lower electronic states, in our DFT code (576 atoms): 49 s on one H100.", "r²SCAN relaxation of carriers that the clean core traps, in the dipole's cell, with a search for lower electronic states, in our DFT code, 8 runs (576 atoms): 31 to 216 s each on one H100.", "HSE06 single point of carriers that the clean core traps, in the dipole's cell, with a search for lower electronic states, in our DFT code, 2 runs (576 atoms): 49 to 68 s each on one H100.", "dielectric-dependent r²SCAN hybrid single point of the defect in the dipole's cell, with a search for lower electronic states, in our DFT code (576 atoms): 69 s on one H100.", "dielectric-dependent r²SCAN hybrid single point of the host alone in the dipole's cell, with a search for lower electronic states, in our DFT code (576 atoms): 70 s on one H100.", "r²SCAN relaxation of the host alone in the perfect supercell, with a search for lower electronic states, in our DFT code (576 atoms): 24 s on one H100.", "r²SCAN relaxation of the defect in the perfect supercell, with a search for lower electronic states, in our DFT code, 5 runs (576 atoms): 27 to 72 s each on one H100.", "HSE06 single point of the defect in the perfect supercell, with a search for lower electronic states, in our DFT code, 2 runs (576 atoms): 50 to 62 s each on one H100.", "HSE06 single point of the host alone in the perfect supercell, with a search for lower electronic states, in our DFT code (576 atoms): 50 s on one H100.", "dielectric-dependent r²SCAN hybrid single point of the defect in the perfect supercell, with a search for lower electronic states, in our DFT code (576 atoms): 69 s on one H100.", "dielectric-dependent r²SCAN hybrid single point of the host alone in the perfect supercell, with a search for lower electronic states, in our DFT code (576 atoms): 72 s on one H100."]}